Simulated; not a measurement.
{"formula": "C22H24N2NiO8", "space_group": "P-1", "property": "band gap and magnetic moments under pressure", "method": {"name": "r²SCAN+rVV10, from cells of slightly less and more volume with the shape and atoms relaxed, at 0 K", "program": "dft", "known_error": "In our tests of r²SCAN on nine mostly stiff crystals without moments, the gap's dE/d ln V was on average 1.0 eV from the measured one and its dE/dP 7 meV per GPa, though a soft crystal's error per GPa can be many times that, and those tests say nothing of a magnet's slopes."}, "notes": ["Its molecules, chains or layers are only weakly bound to one another, so the modulus, and any slope per GPa, is rough.", "The remaining notes are on the crystal's structure and ground state.", "Without a U, the gap in r²SCAN+rVV10 of a compound with moments on an open d shell can be several times too narrow.", "r²SCAN+rVV10 can choose the wrong magnetic order, or give one to a crystal that really has none."], "caution": "The crystal's structure or ground state is in some doubt; see the notes after the results.", "values": {"gap_slope_with_pressure_meV_per_GPa": -72.3, "gap_slope_with_log_volume_eV": 1.27, "least_direct_gap_slope_with_log_volume_eV": 1.18, "log_moment_slope_with_log_volume": null, "hydrostatic_bulk_modulus_GPa": 17.6}, "structure": {"cell": {"a": 7.01, "b": 7.121, "c": 10.235, "alpha": 97.37, "beta": 101.53, "gamma": 97.97}, "sites": [["N", "2i", 0.1769, 0.0419, 0.1943], ["H", "2i", 0.0486, 0.092, 0.731], ["H", "2i", 0.0477, 0.5585, 0.749], ["H", "2i", 0.077, 0.6694, 0.0644], ["H", "2i", 0.1234, 0.384, 0.0519], ["H", "2i", 0.1612, 0.8768, 0.4845], ["H", "2i", 0.2545, 0.381, 0.3919], ["H", "2i", 0.2591, 0.3954, 0.8431], ["H", "2i", 0.3053, 0.8666, 0.9546], ["H", "2i", 0.3358, 0.0803, 0.9285], ["H", "2i", 0.3448, 0.8447, 0.6531], ["H", "2i", 0.4221, 0.1829, 0.1424], ["H", "2i", 0.4777, 0.4104, 0.6123], ["Ni", "1a", 0, 0, 0], ["C", "2i", 0.0275, 0.5309, 0.6401], ["C", "2i", 0.1085, 0.9619, 0.2913], ["C", "2i", 0.1433, 0.4337, 0.4398], ["C", "2i", 0.1743, 0.4623, 0.5813], ["C", "2i", 0.2287, 0.9452, 0.4125], ["C", "2i", 0.3557, 0.4228, 0.6622], ["C", "2i", 0.3701, 0.1128, 0.2196], ["C", "2i", 0.3803, 0.3971, 0.7916], ["C", "2i", 0.4322, 0.0108, 0.4373], ["C", "2i", 0.4356, 0.6449, 0.1274], ["C", "2i", 0.5009, 0.0986, 0.3371], ["O", "2i", 0.0434, 0.2837, 0.9794], ["O", "2i", 0.2352, 0.9634, 0.9126], ["O", "2i", 0.2705, 0.5884, 0.1539], ["O", "2i", 0.4577, 0.7387, 0.0324]], "relaxed_in": "r²SCAN+rVV10", "starting_structure": "a measured one from the Crystallography Open Database"}, "ground_state": {"method": "r²SCAN+rVV10", "program": "dft", "energy_above_hull_meV_per_atom": 151, "band_gap_eV": 2.09, "magnetic_order": "ferromagnetic", "kind_of_order_is_decided_in_this_method": false}, "notes_on_the_results": {"notes": ["With 2% less and more volume (steps of 0.02 in ln V), and the shape and atoms relaxed, in the same magnetic order, the pressure changes by +0.39 and −0.32 GPa, which is a bulk modulus of 17.6 GPa. Each 1% of volume changes a by 0.21%, b by 0.44% and c by 0.39%, and the angles too.", "The r²SCAN+rVV10 gap changes by −26 meV when squeezed and by +25 meV when stretched, so dE/d ln V is 1.27 eV and dE/dP is −72.3 meV per GPa.", "The least direct gap changes by −25 meV when squeezed and by +22 meV when stretched, so its dE/d ln V is 1.18 eV and its dE/dP is −66.8 meV per GPa.", "The moments are too weak for a slope, at 0.038 μB per atom. From the squeezed cell to the stretched one, the integral of the spin density's size is 0.038, 0.038 and 0.038 μB per atom.", "The remaining notes are on the crystal's structure and ground state.", "Its volume ends 6% smaller than in the measured structure from which it began. The calculation leaves out thermal and zero-point expansion.", "The magnetic order is undecided, since the lowest states are too close to rank with confidence. The spins lie 7.0 Å or more apart and hardly couple, so they would be paramagnetic at all but the lowest temperatures."]}, "run_times": {"this_property": ["r²SCAN+rVV10 relaxation in a fixed cell, 11 runs (57 atoms, 96 k-points, spin-polarised): from 54 s (2 steps) to 4.3 min (8 steps) on 16 vCPUs (AMD EPYC), summing to 24 min.", "r²SCAN+rVV10 single point with band energies, 3 runs (57 atoms, 96 k-points, bands at 53 k-points, spin-polarised): 52 to 60 s each on 16 vCPUs (AMD EPYC), summing to 2.8 min.", "Together these used 7.2 vCPU-hours."]}}